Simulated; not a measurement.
{"formula": "V4WRh", "space_group": "C2/m", "property": "plasma frequency and Fermi velocity", "method": {"name": "r²SCAN", "program": "The DFT code and BoltzTraP2 26.3.1", "known_error": "In our tests on 28 metals, its plasma frequencies missed the measured ones by 13% in the median and were mostly too high, most of all in the magnets Fe and FeSn, at 1.7 and 2.6 times the measured."}, "notes": ["BoltzTraP2 interpolated the bands from 1822 irreducible k-points. The sums over the Fermi surface are at 300 K, without spin–orbit coupling. The plasma frequency is Drude's, unscreened. All electrons are taken to have one mean free path λ, which isn't calculated. Correlations that make electrons heavier are left out."], "values": {"plasma_frequency_eV": 4.62, "rms_fermi_velocity_1e5_m_per_s": 4.45, "resistivity_times_mean_free_path_1e-16_ohm_m2": 11.7, "lowest_plasma_frequency_eV": 4.28, "highest_plasma_frequency_eV": 4.82, "resistivity_times_mean_free_path_along_best_axis_1e-16_ohm_m2": 10.8, "resistivity_times_mean_free_path_along_worst_axis_1e-16_ohm_m2": 13.6}, "structure": {"cell": {"a": 9.543, "b": 3.013, "c": 6.002, "beta": 108.38}, "sites": [["V", "4i", 0.3284, 0, 0.6658], ["V", "4i", 0.3318, 0, 0.1641], ["W", "2a", 0, 0, 0], ["Rh", "2c", 0, 0, 0.5]], "relaxed_in": "r²SCAN", "starting_structure": "a calculated one from the Alexandria database"}, "ground_state": {"method": "r²SCAN", "program": "dft", "energy_above_hull_meV_per_atom": 15, "magnetic_order": "none"}, "notes_on_the_results": {"notes": ["The plasma frequency is 4.82 eV at 12° from the normal to the ab plane, 4.74 along b and 4.28 at 12° from a, with a root mean square of 4.62. On their own k-mesh, these sums have 0.56 states per eV and atom at the Fermi level.", "The resistivity times λ is 10.8 × 10⁻¹⁶ Ω m² at 15° from the normal to the ab plane, 11.1 along b and 13.6 at 15° from a, with a harmonic mean of 11.7."]}, "run_times": {"this_property": ["r²SCAN single point with band energies (6 atoms, 540 k-points, bands at 262 k-points): 28 s on 4 vCPUs (AMD EPYC).", "r²SCAN single point with band energies, 4 runs (6 atoms, 540 k-points): from 8 s (bands at 320 k-points) to 21 s (bands at 1,822 k-points) on 16 vCPUs (AMD EPYC), summing to 48 s.", "BoltzTraP2, band interpolation and Boltzmann transport, 3 runs (6 atoms): from 5 s (7 bands, 262 irreducible k-points) to 12 s (6 bands, 1,822 irreducible k-points) on 4 vCPUs (AMD EPYC), summing to 23 s.", "Together these used 16 vCPU-minutes."]}}